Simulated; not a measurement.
{"formula": "ZrCoSb", "space_group": "F-43m", "property": "the elastic constants, and the bulk, shear and Young's moduli", "method": {"name": "small strains, starting from the crystal as relaxed in PBEsol", "program": "our DFT code", "run_in": "PBEsol", "as_run": ["Our DFT code strained the relaxed crystal, in PBEsol."], "in_general": "The cell is strained slightly along each independent direction, its atoms are relaxed, and the elastic constants are read from the stresses, in the ground state's own method and magnetic order. The moduli are Hill's means for a dense polycrystal at 0 K. They say how a perfect crystal gives at first, and nothing of when it yields or breaks. Our DFT code, VASP or ABINIT gives the forces and stresses, and our own scripts fit the constants to them. Outside our DFT code they also relax the atoms, and they correct VASP's stress for its cutoff."}, "notes": ["Our DFT code strained the relaxed crystal, in PBEsol."], "structure": {"cell": {"a": 6.022}, "sites": [["Zr", "4a", 0, 0, 0], ["Co", "4c", 0.25, 0.25, 0.25], ["Sb", "4b", 0.5, 0.5, 0.5]], "relaxed_in": "PBEsol", "starting_structure": "a calculated one from the Open Quantum Materials Database"}, "values": {"bulk_modulus_in_GPa": 150, "shear_modulus_in_GPa": 86, "Young's_modulus_in_GPa": 216}, "notes_on_the_results": {"notes": ["Elastic constants in GPa (atoms relaxed under strains of about 1%): C₁₁ = 294, C₁₂ = 77.9, C₄₄ = 73.0.", "A polycrystal, by Hill's mean: bulk modulus 150 GPa, shear modulus 85.5 GPa, Young's modulus 216 GPa, Poisson's ratio 0.26."]}, "run_times": {"this_calculation": ["Our DFT code, PBEsol relaxation in a fixed cell for the elastic constants, 2 runs (3 atoms, 7×7×7 k-mesh, 3 steps): 8 s each on 4 vCPUs (Intel Xeon)."]}}